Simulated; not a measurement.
{"formula": "FrNbOBr4", "space_group": "C2", "property": "relaxed structure and formation energy", "method": {"name": "r²SCAN+rVV10", "program": "dft", "known_error": "On compounds with a large volume per atom in our tests, it missed measured formation enthalpies by 0.06 eV per atom and volumes by 1.7% on average."}, "notes": ["A learned potential took the relaxation's first steps, and DFT finished it. No distortion of lower symmetry was looked for, except any that an order of spins or orbitals brings, so the crystal may be unstable against one.", "The values with spin–orbit coupling rest on a further run, with no atom moved. All the others leave it out.", "The hull is built from a list of measured and predicted phases of these elements, in the same method. Most of those were relaxed by a learned potential and then loosely by DFT, which in a few left the potential's cell as it was.", "A label such as Br1 counts that element's sites, in the structure's order.", "Our list of phases has no other structure of this formula, so none was compared.", "Nearly all the compounds of Fr from which the hull is built are copies of like elements' compounds, so a missing competing phase is likelier than usual.", "Francium has no stable isotope, so this crystal is radioactive.", "The gap of a halide in r²SCAN+rVV10 is typically 25 to 35% too narrow, by our tests.", "With spin–orbit coupling a gap in r²SCAN+rVV10 is usually too narrow, so it needn't be nearer the real one than the gap without."], "values": {"formation_energy_eV_per_atom": -1.706, "energy_above_hull_meV_per_atom": 10, "band_gap_eV": 2.1, "gap_is_direct": false, "least_direct_gap_eV": 2.14, "density_g_per_cm3": 5.13, "volume_Å3_per_atom": 30.11, "magnetic_order": "none", "formation_energy_with_spin_orbit_eV_per_atom": -1.705, "band_gap_with_spin_orbit_eV": 1.96, "least_direct_gap_with_spin_orbit_eV": 1.98, "dimensions_of_bonding": 3, "is_polar": true, "nearest_neighbours_Å": {"Nb–O": 1.75, "Nb–Br": 2.53, "Fr–Br": 3.6}, "neighbours": {"Fr": "10 Br at 3.60 to 4.18 Å and 2 Fr at 4.07 Å", "Nb": "2 O at 1.75 and 2.33 Å and 4 Br (2 at 2.53 and 2 at 2.58 Å) [NbO₂Br₄ octahedron, uneven bonds, angles 83 to 97°]", "O": "2 Nb at 1.75 and 2.33 Å (180° apart)", "Br1": "1 Nb at 2.53 Å and 2 Fr at 3.60 and 3.63 Å", "Br2": "1 Nb at 2.58 Å and 3 Fr (1 at 3.75, 1 at 3.76 and 1 at 4.18 Å)"}, "shortest_distances_of_other_pairs_Å": {"Fr–O": 4.27}, "lowest_mixture_of_other_formulas": [{"formula": "FrNbBr6", "space_group": "C2/c", "share_of_atoms": 0.686, "formation_energy_eV_per_atom": -1.315, "structure_is_by_analogy": true}, {"formula": "Nb2O5", "space_group": "C2/c", "share_of_atoms": 0.2, "formation_energy_eV_per_atom": -2.932, "structure_is_from": "the Materials Project"}, {"formula": "FrBr", "space_group": "Pm-3m", "share_of_atoms": 0.114, "formation_energy_eV_per_atom": -1.992, "structure_is_by_analogy": true}], "energy_above_that_mixture_meV_per_atom": 10}, "structure": {"cell": {"a": 12.949, "b": 4.074, "c": 8.548, "beta": 110.8}, "sites": [["Fr", "2a", 0, 0, 0], ["Nb", "2b", 0, 0.4272, 0.5], ["O", "2b", 0, 0.998, 0.5], ["Br", "4c", 0.1418, 0.5067, 0.3616], ["Br", "4c", 0.1553, 0.5018, 0.7871]], "relaxed_in": "r²SCAN+rVV10", "before_relaxation": {"source": "a guess, made by putting other elements into another crystal's structure, with its cell estimated from like compounds, by learned potentials and a fit to DFT's volumes", "space_group": "C2", "cell": {"a": 13.671, "b": 4.098, "c": 8.532, "beta": 110.45}, "sites": [["Fr", "2a", 0, 0, 0], ["Nb", "2b", 0, 0.4289, 0.5], ["O", "2b", 0, 0.9963, 0.5], ["Br", "4c", 0.1384, 0.502, 0.3629], ["Br", "4c", 0.1457, 0.5053, 0.7878]]}}, "notes_on_the_results": {"notes": ["Through its 2 O and 4 Br, Nb shares corners with 2 Nb (Nb–O–Nb 180°). That count leaves out Fr.", "The strongest bonds, judged by their lengths, form a three-dimensional network, which would be layers without the Fr–Br bonds of 4.18 Å or more.", "The formation energy is relative to bcc Fr (a calculated form, as the solid has never been made), bcc Nb, O₂ molecules and solid Br₂.", "The relaxed crystal is itself among the listed phases, one built by analogy with a form of CsNbOBr₄.", "No moments survive from a start with parallel spins.", "The band gap is indirect, from the zone-boundary point k = (1, 0, −0.5) to the zone-boundary point k = (1, 0, 0). The least direct gap lies at Γ. Here k is in the reciprocal axes of the conventional cell."]}, "run_times": {"relaxation_and_ground_state": ["The learned potential PET-MAD, first guess at the structure, which DFT may not use (7 atoms): 10 s on 4 vCPUs (AMD EPYC).", "r²SCAN+rVV10 single point, 3 runs (7 atoms): from 28 s (200 k-points) to 50 s (36 k-points) on 4 vCPUs, summing to 2.1 min.", "r²SCAN+rVV10 relaxation (7 atoms, 60 k-points, 11 steps): 1.7 min on 16 vCPUs (Intel Xeon).", "r²SCAN+rVV10 single point with band energies (7 atoms, 60 k-points, bands at 88 k-points): 23 s on 16 vCPUs (Intel Xeon).", "r²SCAN+rVV10 single point with band energies (7 atoms, 60 k-points, bands at 26 k-points): 19 s on 4 vCPUs (AMD EPYC).", "r²SCAN+rVV10+SOC single point with band energies, 2 runs (7 atoms, 36 k-points): 23 s (bands at 10 k-points) and 2.0 min (with a search for the band edges over many further k-points) on 16 vCPUs (Intel Xeon).", "Together these used 82 vCPU-minutes."]}}